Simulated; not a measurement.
{"formula": "C7NBrF4", "space_group": "Pna2_1", "property": "orbital make-up of the electronic states", "method": {"name": "r²SCAN+rVV10, with Löwdin's projections of the states", "program": "our DFT code", "known_error": "In our tests on 61 crystals, our DFT code and VASP agreed within 0.05 eV on a centre and 1 point on a share nine times in ten, but another choice of orbitals often changes a share by 10 to 60% of itself, and typically moves a centre by 0.1 eV, or by 0.3 for an early metal's d and 0.7 for a metal's p."}, "notes": ["Our DFT code projects the states on free atoms' orbitals, made orthogonal by Löwdin's method, and our own script averages over energy, so counts and shares are approximate.", "A shell's centre is the mean energy of the middle 80% of its filled states, over all its element's atoms, and its marks are the means around their 10% and 90% points. Its count includes its share of the bonds, so a formally empty shell has one too.", "Energies are from the valence-band top, and states are counted down to −12 eV. A shell may have gaps between its marks, so its centre is a mean and needn't be a level. Weight in a distant band can pull a mark far out, and the centre too.", "The shares of the highest filled and the lowest empty state are means over any states that are degenerate with them. Those within 0.3 eV can differ, since a flatter band nearby can outweigh that state.", "The rest of the states lies in shells that aren't named, such as most elements' outer s, or in no orbital, as between the atoms.", "These states are calculated without spin–orbit coupling, which would split Br 4p.", "The remaining notes are on the crystal's structure and ground state.", "In a crystal of molecules, the gap in r²SCAN+rVV10 was typically 35 to 45% narrower than by G₀W₀ in our tests."], "caution": "Some of these results are doubtful; see the notes after them.", "structure": {"cell": {"a": 14.193, "b": 8.222, "c": 6.024}, "sites": [["C", "4a", 0.0795, 0.23, 0], ["C", "4a", 0.0908, 0.3673, 0.1299], ["C", "4a", 0.113, 0.0801, 0.0721], ["C", "4a", 0.1336, 0.3574, 0.3385], ["C", "4a", 0.1417, 0.4968, 0.4743], ["C", "4a", 0.1562, 0.0693, 0.2788], ["C", "4a", 0.1665, 0.206, 0.4098], ["N", "4a", 0.1461, 0.6102, 0.5872], ["Br", "4a", 0.1062, 0.8974, 0.8896], ["F", "4a", 0.0366, 0.2438, 0.8047], ["F", "4a", 0.0612, 0.5101, 0.0552], ["F", "4a", 0.1904, 0.9288, 0.3508], ["F", "4a", 0.2101, 0.193, 0.6038]], "relaxed_in": "r²SCAN+rVV10", "starting_structure": "a measured one from the Crystallography Open Database"}, "values": {"filled_shells": {"C 2p": {"electrons_per_atom": 2.4, "centre_eV": -5.56, "lower_mark_eV": -10.3, "upper_mark_eV": -0.6}, "N 2p": {"electrons_per_atom": 3.5, "centre_eV": -3.02, "lower_mark_eV": -4.1, "upper_mark_eV": -1.6}, "Br 4p": {"electrons_per_atom": 4.9, "centre_eV": -2.16, "lower_mark_eV": -5.6, "upper_mark_eV": -0.6}, "F 2p": {"electrons_per_atom": 5.2, "centre_eV": -5.96, "lower_mark_eV": -9.3, "upper_mark_eV": -3.3}}, "shares_within_0.3_eV_of_the_valence_band_top_percent": {"C 2p": 63, "F 2p": 20, "Br 4p": 12, "N 2p": 3, "the rest": 1}, "shares_within_0.3_eV_of_the_conduction_band_bottom_percent": {"C 2p": 73, "N 2p": 16, "Br 4p": 4, "F 2p": 3, "the rest": 4}, "shares_of_the_highest_filled_state_percent": {"C 2p": 50, "Br 4p": 33, "F 2p": 8, "N 2p": 7, "the rest": 1}, "shares_of_the_lowest_empty_state_percent": {"C 2p": 71, "N 2p": 18, "Br 4p": 4, "F 2p": 3, "the rest": 4}}, "ground_state": {"method": "r²SCAN+rVV10", "program": "our DFT code", "energy_above_hull_meV_per_atom": 343, "magnetic_order": "none"}, "notes_on_the_results": {"notes": ["What a shell has below the lowest energy that is counted, as in the 2s bands of N, O and F, is left out, so its count can be short. That limit may run through a band here, so the marks and centres of C 2p may depend on it.", "The remaining notes are on the crystal's structure and ground state.", "Its volume ends 6% smaller than in the measured structure from which it began. The calculation leaves out thermal and zero-point expansion."]}, "run_times": {"this_property": ["Our DFT code, r²SCAN+rVV10 single point with density of states (52 atoms, 36 k-points, 252-point k-mesh for the density of states): 3.8 min on 16 vCPUs (Intel Xeon)."]}}